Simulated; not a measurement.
{"formula": "Co2ZrAl", "space_group": "Fm-3m", "property": "magnetocrystalline anisotropy and orbital moments", "method": {"name": "r²SCAN with spin–orbit coupling, in the projected form, by second variation, summed by tetrahedra", "program": "dft", "known_error": "On 20 ferromagnetic metals in our tests, given their measured structures and orders, it had the measured easy direction for 16 and the anisotropy constant within a factor of two for 10, but another order can reverse its sign. r²SCAN has no unique form for spins that can tilt. On 60 random magnets with small cells, in the DFT code but with smearing, older PAW data and coarser k-meshes, the spin–orbit part in its multicollinear form, which we trust less, differed from the projected form's by a median of 21%, and had the other sign for 6. In the projected form, second variation came within 10% of self-consistent runs for 56 of the 58 of those that had both."}, "notes": ["The anisotropy is for 0 K, and includes the dipolar energy. We haven't tested the orbital moments against measurements.", "The remaining notes are on the crystal's structure and ground state.", "r²SCAN can give a metal moments that are too large, or that the real one lacks, and can choose the wrong order."], "caution": "The crystal's structure or ground state is in some doubt; see the notes after the results.", "structure": {"cell": {"a": 6.08}, "sites": [["Co", "8c", 0.25, 0.25, 0.25], ["Zr", "4a", 0, 0, 0], ["Al", "4b", 0.5, 0.5, 0.5]], "relaxed_in": "r²SCAN", "starting_structure": "a calculated one from the Materials Project"}, "values": {"anisotropy_constant_MJ_per_m3": -0.92, "anisotropy_energy_meV_per_magnetic_atom": -0.16, "easy_plane_at_right_angles_to": "c", "direction_is_clear_of_the_k_point_error": true, "orbital_moments_μB": {"spins along c": {"Co": 0.044}, "spins along a": {"Co": 0.047}}}, "ground_state": {"method": "r²SCAN", "program": "dft", "energy_above_hull_meV_per_atom": 0, "magnetic_order": "antiferromagnetic"}, "notes_on_the_results": {"notes": ["In the calculated order, spins are opposed in 1/3 of the Co–Co pairs at 3.04 Å and in 2/3 at 4.30 Å. The real crystal's pattern can be another.", "Spin–orbit coupling is added to the collinear state by second variation. In r²SCAN the spin moments within atomic spheres are Co ±1.27 μB.", "The spins lie in the plane at right angles to c. Along c they cost 0.161 meV per magnetic atom more, so K = −0.92 MJ/m³, to within about 0.06 from the k-points and how they are summed. The order has less symmetry than the crystal, and this is for the domain whose spins are reversed by the shortest step along [011] and kept by that along [110].", "In meV per magnetic atom, the energy along a less that along c is made of −0.144 from spin–orbit coupling in second variation with smearing, −0.001 from removing the smearing and −0.016 from the dipolar fields between the atoms (without a sample's shape). Half the change in each element's spin–orbit energy is Co −0.123, Zr −0.019, Al +0.002. That splits what two elements cause together equally between them, and would add up to the first part if second order were exact.", "Orbital moments are means over a site's atoms, projected on orthogonalised (Löwdin) atomic orbitals, in second variation, and positive where parallel to the atom's spin.", "The dipolar part is summed over the spin density of the run without spin–orbit coupling. It leaves out each atom's field on itself, taking an atom to be all the points that lie nearest to it. With touching spheres as the atoms, it would be −0.015 meV per magnetic atom, in place of −0.016.", "In its projected form, r²SCAN sees the spin density only along the direction that is being tested, so a tilt of the spins away from that direction has no exchange field.", "The finest k-mesh has 3,456 points. The directions' energies are summed on it by tetrahedra, which have no smearing but converge more slowly with the k-mesh. The density, the spin and orbital moments and the elements' shares have a Gaussian smearing of 0.1 eV. The PAW data and the cutoff, of 561 eV, are the defaults of the DFT code.", "The remaining notes are on the crystal's structure and ground state.", "In its magnetic order, a distortion strains the crystal by up to 2.1%, which is averaged out in the structure that is given."]}, "run_times": {"this_property": ["r²SCAN single point (8 atoms, 432 k-points, spin-polarised): 18 s on 4 vCPUs (Intel Xeon).", "NumPy and SciPy, dipolar sum over the spin density: 3 s on 4 vCPUs (Intel Xeon).", "r²SCAN single point with force-theorem magnetic anisotropy, continued from the converged state (8 atoms, 432 k-points, 3,456-point k-mesh for the non-self-consistent bands, spin-polarised): 2.5 min on 4 vCPUs (Intel Xeon).", "Together these used 11 vCPU-minutes."]}}